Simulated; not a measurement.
{"series": "Ti adatoms on faces of W", "what_changes": "the face", "about": "These values are gathered from the members' own records, and the series may have further members that aren't given here. A pair of members is compared in the methods that have both. The methods disagree on it if two put it in opposite orders, each by more than any stated margin, and it's otherwise too close to tell if one is within that margin. Signs are counted likewise. A percentage is null where the mean size is within the margin. Agreement between methods doesn't show that they're right.", "quantities": [{"quantity": "barrier for hopping, in the easiest direction, in eV", "methods_and_checks": ["Plane-wave PAW in the DFT code. Sites and paths were searched on a learned potential that was corrected to each member's first method, and were converged in every semilocal one, while any hybrid's values are single points. A barrier for hopping is the highest saddle on the lowest route that was found from the adatom's lowest site to a copy of it, less that site's energy. On flat faces, mostly of metals, r²SCAN+rVV10's barriers have a median error of 26% against 87 measurements, which misses our mark of 20%."], "members": [{"member": "W(100)", "note": "Its own record lists a doubt.", "r²SCAN+rVV10": 1.103, "PBEsol": 1.127, "RPBE": 1.105}, {"member": "W(110)", "r²SCAN+rVV10": 0.493, "PBEsol": 0.48, "RPBE": 0.472}, {"member": "W(211)", "note": "Its own record lists a doubt.", "PBEsol": 0.545, "r²SCAN+rVV10": 0.559, "RPBE": 0.527}], "agreement": {"margin": 0.02, "all methods": {"on_each_member's_sign": {"agree": 3, "disagree": 0}, "on_each_pair's_order": {"agree": 3, "disagree": 0}}, "PBEsol against r²SCAN+rVV10": {"on_each_member's_sign": {"agree": 3, "disagree": 0}, "on_each_pair's_order": {"agree": 3, "disagree": 0}, "mean_difference": -0.001, "mean_absolute_difference_as_percent_of_the_mean_size": 2.4, "mean_absolute_difference_in_changes_between_members_as_percent_of_their_mean_size": 6.2}, "RPBE against r²SCAN+rVV10": {"on_each_member's_sign": {"agree": 3, "disagree": 0}, "on_each_pair's_order": {"agree": 3, "disagree": 0}, "mean_difference": -0.017, "mean_absolute_difference_as_percent_of_the_mean_size": 2.6, "mean_absolute_difference_in_changes_between_members_as_percent_of_their_mean_size": 5.6}}}, {"quantity": "barrier for hopping, in any other direction, in eV", "methods_and_checks": ["Plane-wave PAW in the DFT code. Sites and paths were searched on a learned potential that was corrected to each member's first method, and were converged in every semilocal one, while any hybrid's values are single points. A barrier for hopping is the highest saddle on the lowest route that was found from the adatom's lowest site to a copy of it, less that site's energy. On flat faces, mostly of metals, r²SCAN+rVV10's barriers have a median error of 26% against 87 measurements, which misses our mark of 20%."], "members": [{"member": "W(100)", "note": "Its own record lists a doubt.", "r²SCAN+rVV10": 1.244, "PBEsol": 1.197, "RPBE": 1.235}, {"member": "W(211)", "note": "Its own record lists a doubt.", "PBEsol": 2.558, "r²SCAN+rVV10": 2.277, "RPBE": 2.281}], "agreement": {"margin": 0.02, "all methods": {"on_each_member's_sign": {"agree": 2, "disagree": 0}, "on_each_pair's_order": {"agree": 1, "disagree": 0}}, "PBEsol against r²SCAN+rVV10": {"on_each_member's_sign": {"agree": 2, "disagree": 0}, "on_each_pair's_order": {"agree": 1, "disagree": 0}, "mean_difference": 0.117, "mean_absolute_difference_as_percent_of_the_mean_size": 9.3, "mean_absolute_difference_in_changes_between_members_as_percent_of_their_mean_size": 31.8}, "RPBE against r²SCAN+rVV10": {"on_each_member's_sign": {"agree": 2, "disagree": 0}, "on_each_pair's_order": {"agree": 1, "disagree": 0}, "mean_difference": -0.0025, "mean_absolute_difference_as_percent_of_the_mean_size": 0.4, "mean_absolute_difference_in_changes_between_members_as_percent_of_their_mean_size": 1.3}}}, {"quantity": "adsorption energy, in eV", "methods_and_checks": ["Plane-wave PAW in the DFT code. Sites and paths were searched on a learned potential that was corrected to each member's first method, and were converged in every semilocal one, while any hybrid's values are single points. An adsorption energy is from the clean slab and the free atom, and is negative where the atom binds. Against 26 measured adsorption energies of metal atoms, nearly all on metals, r²SCAN+rVV10's median error is 26% (0.53 eV; always guessing the measured median gives 15%), and it binds too strongly in 21. That misses our mark of 10%."], "members": [{"member": "W(100)", "note": "Its own record lists a doubt.", "r²SCAN+rVV10": -5.545, "PBEsol": -6.568, "RPBE": -5.394}, {"member": "W(110)", "r²SCAN+rVV10": -5.21, "PBEsol": -5.925, "RPBE": -5.001}, {"member": "W(211)", "note": "Its own record lists a doubt.", "PBEsol": -6.495, "r²SCAN+rVV10": -5.598, "RPBE": -5.432}], "agreement": {"margin": 0.02, "all methods": {"on_each_member's_sign": {"agree": 3, "disagree": 0}, "on_each_pair's_order": {"agree": 2, "disagree": 1}}, "PBEsol against r²SCAN+rVV10": {"on_each_member's_sign": {"agree": 3, "disagree": 0}, "on_each_pair's_order": {"agree": 2, "disagree": 1}, "mean_difference": -0.878, "mean_absolute_difference_as_percent_of_the_mean_size": 16.1, "mean_absolute_difference_in_changes_between_members_as_percent_of_their_mean_size": 79.4}, "RPBE against r²SCAN+rVV10": {"on_each_member's_sign": {"agree": 3, "disagree": 0}, "on_each_pair's_order": {"agree": 3, "disagree": 0}, "mean_difference": 0.175, "mean_absolute_difference_as_percent_of_the_mean_size": 3.2, "mean_absolute_difference_in_changes_between_members_as_percent_of_their_mean_size": 14.9}}}]}